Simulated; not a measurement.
{"fragment": "CH3", "formula": "CH3", "covered_by": "O*, 9 in the cell, or 8.0 a nm²", "face": "Mo(110)", "about": "Part of a network of reactions for the thermal atomic layer deposition of Mo on itself. The slab was cut from the crystal at rev-vdW-DF2's lattice (a = 3.149 Å), and is 6.7 Å thick, with its lowest 50% of atoms held. In rev-vdW-DF2's tests of this slab with Cl, CO and an adatom, a finer k-mesh than the energies' moved an energy of adsorption by up to 0.03 eV (1.5%), a wider cell (where the site was the same) by 0.02 eV (0.8%), and more held layers by 0.02 eV (0.9%), where the percentages are of those energies' mean size. ", "method": "Plane-wave PAW DFT in our DFT code. rev-vdW-DF2 made the structures and vibrations, from starts that learned potentials proposed, and r²SCAN+rVV10, optB88-vdW and RPBE are single points on those structures. optB88-vdW is close kin to rev-vdW-DF2, so their agreement shows little. RPBE has no dispersion, so it binds large fragments too weakly, to the slab and to each other. A star marks what is adsorbed. Energies are electronic, with no zero-point energy unless they say so. PET-MAD ran with D3 dispersion. The slab is Mo64, with its lowest 32 atoms held, in a cell of 1.12 nm² by 22.5 Å, with a dipole correction. Its k-mesh is 2×2 shifted for structures and 3×3 for energies, which are extrapolated from a Gaussian smearing of 0.2 eV. Each energy had a search for lower electronic states. rev-vdW-DF2's also tested for a magnet, and the other methods have spin only where it found one. In a bond or a structure the slab's atoms are marked (s) and the layer's (l), and z is from the slab's highest atom under the layer alone. Atoms count as bonded within 1.22 times the sum of their covalent radii plus 0.1 Å, and hollows of different stacking aren't told apart. Wavenumbers are with the slab held still, so by the reduced mass the stretch of a bond to one of its atoms is too low, by up to about half where that atom is much the lighter. The layer is held still too, so the stretch of a heavy atom's bond to one of its light atoms can be several times too low. The layer's copies are spectators, and whatever the equation names is added to them. Every structure has that same count, which stay whole on the slab but are arranged anew, and its energy is taken against the layer alone, as its own search arranged it, which needn't be the lowest way. What is added can squeeze the spectators into the rest of a small cell, which can cost more than on a wide face at this coverage. Only a metal atom that is added, bare or in a complex, may bond to spectators, and not if one of its ligands is their like. Any other bond to one counts as another species, and so as another step. Whether such a layer would form, or last at a process's temperature, isn't tested here.", "the_layer_alone_in_rev-vdW-DF2": {"copies_by_their_bonds": {"O to 3 Mo": 9}}, "known_errors": ["Against 9 binding energies of H, O and small molecules on Ru, Rh and Ir, derived from measurements, the mean absolute error was 0.33 eV (29% of the mean size) in rev-vdW-DF2, 0.49 (43%) in r²SCAN+rVV10, 0.33 (29%) in optB88-vdW and 0.29 (25%) in RPBE. In rev-vdW-DF2, all of them were too strong. RPBE's error is mostly that of NH₃ and two alkanes, which it binds too weakly or not at all. In rev-vdW-DF2, 7 differences between them of over 0.2 eV (0.61 on average) were 25% off, and 100% had the right sign. So rev-vdW-DF2 missed our pass mark (0.2 eV and 25%, with differences under 50% off and 85% right in sign). Trends between faces are barely tested. No measured case had a halogen, a precursor or a large ligand, or was on Mo or a compound.", "That check is of clean faces. Among spectators only two values were checked, water's binding among O on Ru and CO's barrier to burning among O on Rh (with 0.44 of a layer, against the measured 0.5), and the mean absolute error was 0.18 eV (20% of the mean size) in rev-vdW-DF2, 0.33 (37%) in r²SCAN+rVV10, 0.18 (21%) in optB88-vdW and 0.27 (30%) in RPBE. These are too few for a pass.", "A lower arrangement may exist. A fragment that is no step's reactant has seldom had such a start.", "Of 161 random states and tops on covered faces, a search twice as long from another seed found one lower by over 0.1 eV for 29 (18%), by 1.12 eV at most, and only a higher one for 25. It found one for 1 of the 2 that had none.", "In 14 random cases with no spin in the narrower cells, VASP's r²SCAN+rVV10 gave the saddles' heights over their two ends within 0.008 eV of this program's on average (1.0% of their mean size), and 0.04 eV at worst."], "search": "The learned potential PET-MAD relaxed 72 starts, and then 32 changes to the lowest. Some were set aside, as it bonded to a spectator (9 starts). Another learned potential relaxed the lowest again. DFT relaxed 4 of the proposed structures.", "reaction": "CH3(g) → CH3*", "its_energy_eV": {"covered": {"rev-vdW-DF2": -2.28, "r²SCAN+rVV10": -2.25, "optB88-vdW": -2.19, "RPBE": -1.58, "range": "0.70 eV, 34% of their mean size (0.09 eV without RPBE)", "signs": "agree"}, "clean": {"rev-vdW-DF2": -2.68, "r²SCAN+rVV10": -2.65, "optB88-vdW": -2.58, "RPBE": -2.04}}, "rise_from_the_clean_face_eV": {"rev-vdW-DF2": 0.4, "r²SCAN+rVV10": 0.4, "optB88-vdW": 0.38, "RPBE": 0.46, "range": "0.08 eV, 20% of their mean size (0.02 eV without RPBE)", "signs": "agree"}, "in_rev-vdW-DF2": {"bonded": "C to 3 Mo", "bonded_on_the_clean_face": "C to 3 Mo", "bonds_to_the_slab_Å": {"C1–Mo(s)": [2.31, 2.48, 2.63]}, "own_bonds_Å": {"C1–H2": 1.11, "C1–H3": 1.12, "C1–H4": 1.1}, "bader_charge_e": -0.38, "bader_charges_e": {"C1": -0.48, "H2": 0.04, "H3": -0.0, "H4": 0.07}, "work_function_eV": {"the_layer_alone": 5.43, "with_it": 5.21}, "wavenumbers_cm-1": "165 248 306 371 583 637 1234 1315 1379 2747 2905 2974", "to_the_nearest_spectators_Å": ["H2–O(l) 2.40", "H4–O(l) 2.41", "H3–O(l) 2.56"], "structure_Å": "C1 0.00 0.00 1.69; H2 0.16 1.02 2.10; H3 -1.06 -0.23 1.98; H4 0.62 -0.68 2.29; Mo(s) -1.53 -0.66 -0.16; Mo(s) 0.35 1.86 -0.14; Mo(s) 1.11 -0.66 -0.22; O(l) -1.01 2.83 1.04; O(l) 2.45 -1.58 1.00; O(l) -2.15 -2.31 0.97"}, "run_times": ["a search for a fragment's layers with the learned potential PET-MAD (89 atoms): 1,288 s on 16 vCPUs (AMD EPYC).", "anneals by molecular dynamics, and relaxations with a learned potential, and not DFT (73 atoms): 126 s on one shared H100.", "relaxations with a learned potential, and not DFT, 2 runs (73 to 77 atoms): 1 to 2 s each on one shared H100.", "rev-vdW-DF2 relaxation of a slab in our DFT code, 8 runs (73 to 77 atoms): 36 to 206 s each on 16 vCPUs (AMD EPYC, Intel Xeon).", "rev-vdW-DF2 single point on a slab in our DFT code, with a search for lower electronic states, 3 runs (73 to 77 atoms): 18 to 262 s each on 16 vCPUs (AMD EPYC).", "a search for a fragment's poses with the learned potential PET-MAD (68 atoms): 51 s on 16 vCPUs (AMD EPYC).", "a search for a fragment's poses among spectators with the learned potential PET-MAD (77 atoms): 234 s on 16 vCPUs (Intel Xeon).", "r²SCAN+rVV10 single point on a slab in our DFT code, with a search for lower electronic states, 2 runs (73 to 77 atoms): 95 to 285 s each on 16 vCPUs (AMD EPYC, Intel Xeon).", "optB88-vdW single point on a slab in our DFT code, with a search for lower electronic states, 2 runs (73 to 77 atoms): 36 to 51 s each on 16 vCPUs (AMD EPYC, Intel Xeon).", "RPBE single point on a slab in our DFT code, with a search for lower electronic states, 2 runs (73 to 77 atoms): 32 to 46 s each on 16 vCPUs (AMD EPYC).", "rev-vdW-DF2 force constants of an adsorbate by finite differences in our DFT code (77 atoms): 1,226 s on 16 vCPUs (Intel Xeon)."]}